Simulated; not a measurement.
{"formula": "K2AgSb", "space_group": "Cmcm", "property": "point defect", "of": {"defect": "Ni on Ag's site"}, "method": {"name": "HSE06 supercell at one k-point, with the atoms held where r²SCAN+rVV10 left them after a search in PBEsol, and corrected for its size", "program": "VASP 6.6.1, with our DFT code for the band gap and the permittivities, and pydefect 0.10.1 for the correction", "known_error": "Twelve levels of V to Ni in five semiconductors, none an oxide or halide, lay 0.2 eV too near the valence band on average and up to 0.75."}, "notes": ["Charges from +3 to −1 were calculated, in a supercell of 48 atoms whose images lie 10.4 Å apart. There, at one mean-value k-point, away from Γ, VASP relaxed 23 defect structures with PBEsol, and then, with r²SCAN+rVV10, the best at each charge that the defect held. A relaxation stops, often at its first step in the second functional, once it is predicted to gain under 4 meV more in the first or 8 meV in the second, and that gain is counted. One that runs out of steps may have up to 50 meV left. The size correction (after Kumagai and Oba) uses a static permittivity of 7.6 to 12.8 by axis.", "Where Ni has a partly filled d or f shell, its levels are less sure, since its structures and spins come from semilocal functionals, and a hybrid too can misplace such a shell.", "Only the nearest neighbours are listed, so longer bonds may be left out.", "The remaining notes are on the crystal's structure and ground state.", "The gap in r²SCAN+rVV10 is typically 20 to 30% too narrow, by our tests."], "caution": "Some of these results are doubtful; see the notes after them.", "structure": {"cell": {"a": 10.384, "b": 8.283, "c": 6.199}, "sites": [["K", "8g", 0.1719, 0.3526, 0.25], ["Ag", "4a", 0, 0, 0], ["Sb", "4c", 0, 0.7338, 0.25]], "relaxed_in": "r²SCAN+rVV10", "starting_structure": "a measured one from the Crystallography Open Database"}, "values": {"host_band_gap_eV": 1.7, "stable_charges": [1, 0], "transition_levels": [{"charges": "+1/0", "above_valence_band_eV": 0.05, "below_conduction_band_eV": 1.64}]}, "ground_state": {"method": "r²SCAN+rVV10", "program": "our DFT code", "energy_above_hull_meV_per_atom": 0, "magnetic_order": "none"}, "notes_on_the_results": {"notes": ["VASP then ran HSE06 on four of the defect's structures and on the perfect cell, with the atoms held. Those are the states that were stable in r²SCAN or might become so, with any other spin that lay lowest in PBEsol but that neither of the two could hold, and the hybrid hasn't tested any other charge. The valence-band top is the perfect cell's highest level, moved by r²SCAN's step from its k-point to the true top, and the gap of 1.7 eV is HSE06's by our DFT code. These values leave out spin–orbit coupling, which narrows the ground state's gap by 0.03 eV.", "As the Fermi level rises through the gap, the defect's charge goes from +1 to 0. (+1/0) lies 0.05 eV above the valence-band top and 1.64 eV below the conduction-band bottom. No negative state was found to be stable in the gap (though the crossing (0/−1) lies only 0.39 eV inside the conduction band).", "Counting from the valence-band top, the study from r²SCAN+rVV10's energies, in the same gap, has (+1/0) at 0.34 eV; (0/−1) at 1.50 eV.", "At a charge of +1, with two unpaired electrons and 79% of the atoms' spin on one Ni, it has 2 Sb at 2.47 Å and 2 Ag at 2.82 Å, where Ag had 2 Sb at 2.70 Å and 2 Ag at 3.10 Å. At a charge of 0, with one unpaired electron and 97% of the atoms' spin on one Ni, it has 2 Sb at 2.50 Å and 2 Ag at 3.01 Å, where Ag had 2 Sb at 2.70 Å and 2 Ag at 3.10 Å.", "In HSE06 some of the charge is in a band at a charge of +3, so that state is left out.", "The level (+1/0) lies so near the valence-band top that the charge +1 may not be stable.", "The remaining notes are on the crystal's structure and ground state.", "The crystal's relaxation began in space group C222_1 with 8 atoms in the primitive cell, and ended within 0.03 Å of the higher symmetry of space group Cmcm."]}, "run_times": {"this_property": ["Our DFT code, r²SCAN single point, 2 runs (8 atoms): 9 s (36 k-points) and 12 s (144 k-points) on 4 vCPUs (AMD EPYC).", "Our DFT code, r²SCAN single point with band energies, 2 runs (8 atoms, 36 k-points): 9 s (bands at 32 k-points) and 15 s (bands at 67 k-points) on 4 vCPUs (AMD EPYC).", "Our DFT code, HSE06 single point with band energies (8 atoms, 64 k-points, bands at 2 k-points): 79 s on 16 vCPUs (AMD EPYC).", "Our DFT code, r²SCAN single point with band energies (8 atoms, 105 k-points, bands at 4 k-points): 13 s on 4 vCPUs (AMD EPYC).", "Our DFT code, r²SCAN DFPT Γ-point phonons, permittivity and Born charges with their ground state (8 atoms, 72 k-points, 252-point k-mesh for the density and further k-points of its own for the field's response): 79 s on 16 vCPUs (AMD EPYC).", "pydefect, finite-size charge corrections, 26 runs: 2 to 3 s each on 4 vCPUs (AMD EPYC), summing to 67 s.", "Its runs, timed or not, include those on the perfect crystal, and the semilocal search for the defect's structures."]}}